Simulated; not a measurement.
{"formula": "Am6ReO12", "space_group": "R-3", "property": "orbital make-up of the electronic states", "method": {"name": "r²SCAN, with Löwdin's projections of the states", "program": "our DFT code", "known_error": "In our tests on 61 crystals, our DFT code and VASP agreed within 0.05 eV on a centre and 1 point on a share nine times in ten, but another choice of orbitals often changes a share by 10 to 60% of itself, and typically moves a centre by 0.1 eV, or by 0.3 for an early metal's d and 0.7 for a metal's p."}, "notes": ["Our DFT code projects the states on free atoms' orbitals, made orthogonal by Löwdin's method, and our own script averages over energy, so counts and shares are approximate.", "A shell's centre is the mean energy of the middle 80% of its filled states, over all its element's atoms, and its marks are the means around their 10% and 90% points. Its count includes its share of the bonds, so a formally empty shell has one too.", "What a shell has below the lowest energy that is counted, as in the 2s bands of N, O and F, is left out, so its count can be short.", "Energies are from the Fermi level, and states are counted down to −12 eV. A shell may have gaps between its marks, so its centre is a mean and needn't be a level. Weight in a distant band can pull a mark far out, and the centre too.", "In reality the 5f states of Am are much changed by spin–orbit coupling and by correlation, which are left out, so their figures are only a rough guide.", "Densities of states are of both spins, and are converged to about 5%, except beside narrow peaks and in dips. Those at the Fermi level are averaged over about 0.1 eV, so beside a steep edge they take in its tail.", "The rest of the states lies in shells that aren't named, such as most elements' outer s, or in no orbital, as between the atoms. Most metals' empty p shells aren't projected on, so their neighbours' counts and shares take in part of that weight.", "The d shell of Am is wide enough to take in part of the neighbours' states, so its weight in the filled states and at the Fermi level can be too high.", "These states are calculated without spin–orbit coupling, which would split Re 5d.", "The remaining notes are on the crystal's structure and ground state.", "Nearly all the compounds of Am from which the hull is built are copies of like elements' compounds, so a missing competing phase is likelier than usual.", "A partly filled 5f shell has several states in r²SCAN, and a calculation can end in one that is up to 0.1 eV per atom above the lowest, with another gap and another ranking of the magnetic orders. In our tests against measurement, r²SCAN bound trivalent americium too weakly, by about 0.8 eV for each Am atom, and tetravalent by 0.4. So it can make americium divalent where it really isn't.", "The ground state's moments on americium are the spins alone, without the orbital moments that spin–orbit coupling brings. In trivalent americium, the usual kind, the orbital moment cancels the spin, so americium may really have no moment.", "r²SCAN puts the filled 5f levels of americium too high and the empty ones too low, which can close a gap, and then makes its magnetic order unreliable.", "Without a U, r²SCAN can turn an insulating oxide or halide with moments into a metal.", "r²SCAN can give a metal moments that are too large, or that the real one lacks, and can choose the wrong order."], "caution": "The crystal's structure or ground state is in some doubt; see the notes after the results.", "structure": {"cell": {"a": 9.988, "c": 9.592}, "sites": [["Am", "18f", 0.0482, 0.2561, 0.6538], ["Re", "3a", 0, 0, 0], ["O", "18f", 0.0345, 0.226, 0.402], ["O", "18f", 0.0419, 0.1861, 0.8942]], "relaxed_in": "r²SCAN", "starting_structure": "a guess, made by putting other elements into another crystal's structure, with its cell estimated from like compounds, by learned potentials and a fit to DFT's volumes"}, "values": {"filled_shells": {"Am 6d": {"electrons_per_atom": 1.2, "centre_eV": -4.91, "lower_mark_eV": -6.4, "upper_mark_eV": -2.7}, "Am 5f": {"electrons_per_atom": 6.2, "centre_eV": -1.1, "lower_mark_eV": -3.0, "upper_mark_eV": -0.5}, "Re 5d": {"electrons_per_atom": 4.2, "centre_eV": -5.3, "lower_mark_eV": -7.1, "upper_mark_eV": -0.5}, "O 2p": {"electrons_per_atom": 4.7, "centre_eV": -4.47, "lower_mark_eV": -6.3, "upper_mark_eV": -3.1}}, "states_at_the_fermi_level_per_eV_per_atom": 0.42, "mean_states_per_eV_per_atom_in_ranges_from_the_fermi_level": {"−1.5 to 0 eV": 1.17, "−0.3 to 0 eV": 0.41, "0 to 0.3 eV": 0.52, "0 to 1.5 eV": 0.39}, "shares_at_the_fermi_level_percent": {"Am 5f": 43, "Re 5d": 26, "O 2p": 24, "Am 6d": 4, "the rest": 3}, "states_at_the_fermi_level_per_eV_per_atom_of_its_element": {"Am 6d": 0.05, "Am 5f": 0.57, "Re 5d": 2.08, "O 2p": 0.16}}, "ground_state": {"method": "r²SCAN", "program": "our DFT code", "energy_above_hull_meV_per_atom": 23, "magnetic_order": "ferromagnetic"}, "notes_on_the_results": {"notes": ["Within 1.5 eV of the Fermi level the density of states, per eV and atom and averaged over about 0.1 eV, is highest (2.62) at −0.85 eV. It stays above half of that from −1.03 to −0.63 eV. Within 1.5 eV of the Fermi level it is lowest (0.001) at the upper end of that range.", "The remaining notes are on the crystal's structure and ground state.", "The Re ions lie on a symmetry axis and, by a rough count from the net moment, may have their d level partly filled, and no run started from a Jahn–Teller distortion that alternates from ion to ion. So r²SCAN could have missed a gap that needs such a distortion, or an order of the orbitals or charges.", "The ground state leaves out spin–orbit coupling, which is strong on Re, and can change or remove the moments, and with them the order and any gap.", "A further run with spin–orbit coupling ended with markedly other moments than the ground state's, which may or may not be the coupling's doing."]}, "run_times": {"this_property": ["Our DFT code, r²SCAN single point with density of states (19 atoms, 6×6×6 k-mesh, 10×10×10 k-mesh for the density of states, spin-polarised): 2.1 min on 16 vCPUs (Intel Xeon)."]}}